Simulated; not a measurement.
{"formula": "CrP4", "space_group": "C2/c", "property": "electric field gradients and quadrupole couplings", "method": {"name": "r²SCAN", "program": "dft", "known_error": "In our tests on 74 crystals, none a known magnet or with a U, 83 quadrupole couplings lay typically 10% from the measured ones, but small ones can be far off, and in four salts with nearly degenerate d orbitals Fe's Mössbauer splittings were mostly 1.6 to 3 times too large."}, "notes": ["The gradients are for atoms at rest. Vzz is the tensor's principal value of largest size. A coupling is the size of eQVzz/h, for the isotope's tabulated quadrupole moment Q (Stone, IAEA, INDC(NDS)-0833, 2021). A site's number counts its element's sites in the structure's order.", "The gradients are those of the magnetic state, whose order, uneven filling of the orbitals or slight distortion can give a site a gradient or an asymmetry that the structure's symmetry forbids. Where it makes a site's atoms differ, the largest is given. An NQR line leaves out the hyperfine field of that order, which would split it.", "The remaining notes are on the crystal's structure and ground state.", "r²SCAN can choose the wrong magnetic order, or give one to a crystal that really has none."], "caution": "Some of these results are doubtful; see the notes after them.", "structure": {"cell": {"a": 5.188, "b": 10.848, "c": 5.924, "beta": 111.2}, "sites": [["Cr", "4e", 0, 0.0699, 0.25], ["P", "8f", 0.2269, 0.2729, 0.8115], ["P", "8f", 0.2273, 0.4163, 0.319]], "relaxed_in": "r²SCAN", "starting_structure": "a calculated one from the Materials Project"}, "values": {"sites": {"Cr": {"Vzz_1e21_V_per_m2": 7.02, "asymmetry": 0.09, "Vzz_axis": "towards a neighbouring P", "isotope": "53Cr", "quadrupole_coupling_size_MHz": 25.5, "highest_NQR_line_MHz": 12.7}, "P1": {"Vzz_1e21_V_per_m2": -6.49, "asymmetry": 0.13}, "P2": {"Vzz_1e21_V_per_m2": -7.58, "asymmetry": 0.89}}}, "ground_state": {"method": "r²SCAN", "program": "dft", "energy_above_hull_meV_per_atom": 0, "magnetic_order": "antiferromagnetic"}, "notes_on_the_results": {"notes": ["By Löwdin's projections, Cr's d orbitals hold 5.34 electrons, and dxy + dx²−y² − (dxz + dyz)/2 − dz² is +0.41, with z along the axis of Vzz. These counts move charge from anions to cations, so they compare only between sites with like neighbours, and to about 0.03 electron. A positive imbalance makes Vzz more positive, but uneven p orbitals, which aren't counted, often outweigh it.", "Where the asymmetry is near 1, Vzz's sign and axis say little.", "The remaining notes are on the crystal's structure and ground state.", "Calculated moments can open a gap as narrow as this crystal's in one that is really a metal, as r²SCAN's do in TaSe₂, though a real gap may also be wider."]}, "run_times": {"this_property": ["r²SCAN single point with electric field gradients (20 atoms, 126 k-points, spin-polarised): 51 s on 16 vCPUs (Intel Xeon).", "r²SCAN single point (20 atoms, 126 k-points, spin-polarised): 42 s on 16 vCPUs (AMD EPYC).", "Together these used 25 vCPU-minutes."]}}